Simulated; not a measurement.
{"formula": "AgNO3", "space_group": "R3c", "property": "point defect", "of": {"defect": "C on O's site"}, "method": {"name": "r²SCAN supercell at one k-point, searched from several starting structures in PBEsol, corrected for its size, and set against HSE06's band edges", "program": "VASP 6.6.1, with our DFT code for the band edges and the permittivity, and pydefect 0.10.1 for the correction", "known_error": "Twenty-four acceptors' levels were 0.26 eV from measured ones on average, and mostly too deep; formation energies were 0.5 eV off for Schottky and Frenkel pairs, nearly all in halides, and a like calculation of neutral oxygen vacancies was 0.8 eV off."}, "notes": ["Charges from +2 to −2 were calculated, in a supercell of 60 atoms whose images lie 9.6 Å apart. There, at one mean-value k-point, away from Γ, VASP relaxed 14 defect structures with PBEsol, and then, with r²SCAN, the best at each charge that the defect held. A relaxation stops, often at its first step in the second functional, once it is predicted to gain under 4 meV more in the first or 8 meV in the second, and that gain is counted. One that runs out of steps may have up to 50 meV left. The size correction (after Kumagai and Oba) uses a static permittivity of 7.4 to 7.5 by axis.", "The remaining notes are on the crystal's structure and ground state.", "r²SCAN puts Cu's and Ag's filled d levels too high, so such a compound's gap is typically 0.8 to 1.5 eV too narrow, and can close."], "caution": "Some of these results are doubtful; see the notes after them.", "values": {"host_band_gap_eV": 3.58, "stable_charges": [1, 0, -1], "transition_levels": [{"charges": "+1/0", "above_valence_band_eV": 0.18, "below_conduction_band_eV": 3.4}, {"charges": "0/-1", "above_valence_band_eV": 2.35, "below_conduction_band_eV": 1.23}], "formation_energy_with_fermi_level_at_valence_band_top_eV": {"+1": 8.17, "0": 8.34, "-1": 10.69, "-2": 14.36}, "formation_energy_with_fermi_level_in_mid_gap_eV": 8.34, "growth_for_these_energies": {"chemical_potentials_from_elements_at_0_K_eV": {"C": -4.41, "O": -0.07}, "in_equilibrium_with": ["N₂ gas at 1000 K and 1 bar", "solid AgO from the Materials Project", "solid Ag₂CO₃ from the Materials Project"]}, "unpaired_electrons": {"+1": 1, "0": 0, "-1": 1}, "capture_of_a_carrier": {"charge_before": -1, "captures": "hole", "zero_phonon_line_eV": 2.35, "relaxation_energy_eV": 0.56, "mean_phonon_energy_meV": 60, "huang_rhys_factor": null, "classical_barrier_to_nonradiative_capture_eV": 1.44, "emission_peak_if_radiative_eV": 1.79, "emission_width_at_300_K_eV": 0.47}}, "structure": {"cell": {"a": 5.155, "c": 16.388}, "sites": [["Ag", "6a", 0, 0, 0], ["N", "6a", 0, 0, 0.2246], ["O", "18b", 0.1263, 0.3981, 0.3907]], "relaxed_in": "r²SCAN", "starting_structure": "a calculated one from the Materials Project"}, "ground_state": {"method": "r²SCAN", "program": "our DFT code", "energy_above_hull_meV_per_atom": 0, "magnetic_order": "none"}, "notes_on_the_results": {"notes": ["Aligned by the mean electrostatic potential, HSE06's valence-band top lies 0.92 eV below r²SCAN's, and its conduction-band bottom 0.50 eV above r²SCAN's, whose gap is 2.16 eV with the supercell's settings. Unless it is said below, a deep level stays put while those edges move, so its depth changes by that edge's shift.", "At a charge of +1 the hole has a wide orbital made of the band's own states, so that hole's energy is counted from the valence-band top, and moves with it from r²SCAN to HSE06.", "At a charge of −1, with one unpaired electron and 45% of the atoms' spin on one C, it has 1 N at 1.29 Å, where O had 1 N at 1.26 Å. At a charge of 0, it has 1 N at 1.29 Å, where O had 1 N at 1.26 Å, and lies 0.3 Å off the site. At a charge of +1, with one unpaired electron and 49% of the atoms' spin on one C, two O and one Ag, it has 1 N at 1.33 Å and 2 Ag at 2.08 Å, where O had 1 N at 1.26 Å, and lies 0.3 Å off the site.", "By these energies the crystal can't form from N₂ and O₂ at 1000 K and 1 bar (−1.03 eV for N and −1.10 eV for O), so the growth that needs the least of those gases is taken, whether or not it is the best.", "At a charge of −1 the defect can capture a hole from the valence-band top, which frees 2.35 eV. The atoms then move, by 4.1 amu^½ Å in mass-weighted distance, and give 0.56 eV to phonons, so the emission peaks at 1.79 eV. Of that relaxation, 0.31 eV is the correction for the cell's size, mostly for the ions' polarisation beyond it. The motion and its forces are only those within the cell. By the forces that set off that motion, the phonons' mean energy is 60 meV, and so the Huang–Rhys factor is 9.3. That makes the band 0.43 eV wide at half its height in the cold, and 0.47 eV at 300 K. The two states' parabolas cross 1.4 eV up, which is the classical barrier to capture without light. Any error in HSE06's gap passes into these energies. Stiff modes rule the phonons' mean energy, and far softer ones the atoms' motion, so that Huang–Rhys factor can't be trusted. The hole is taken from its band's edge, though by this method it first traps itself in this crystal, by 0.73 eV, which would lower the zero-phonon line by as much. In our tests in GaN, this method's emission peaks were 0.15 to 0.9 eV too low.", "At a charge of −2 at least one starting structure didn't settle, or rearranged the whole cell, and is left out.", "By this method, the last hole at a charge of +1 is bound hardly more deeply, if at all, than one that traps itself in the perfect crystal, which gains 0.73 eV with its self-interaction avoided. So it may belong or pass to the host, and that charge may not be stable. Only the nearest neighbours are listed, so longer bonds may be left out. HSE06 often makes so wide a gap too narrow, by a few tenths of an eV or, in the widest, by over 2 eV, so levels may lie further from one edge or both than is given, and one just inside the true gap may be missed. The edges' error also passes into the formation energies of charged states, and of those with a shallow or localised carrier.", "Another form of this crystal is 4 meV per atom lower, so this one may be unstable to a distortion that this supercell can't hold."]}, "run_times": {"this_property": ["Our DFT code, r²SCAN single point (10 atoms, 108 k-points): 4 s on 4 vCPUs (AMD EPYC).", "Our DFT code, HSE06 single point with band energies (10 atoms, 108 k-points, bands at 1 k-point): 16 s on 16 vCPUs (AMD EPYC).", "Our DFT code, r²SCAN single point with band energies (10 atoms, 196 k-points, bands at 4 k-points): 11 s on 4 vCPUs (Intel Xeon).", "Our DFT code, r²SCAN DFPT Γ-point phonons, permittivity and Born charges with their ground state (10 atoms, 128 k-points, further k-points of its own for the field's response): 27 s on 4 vCPUs (AMD EPYC 9R45).", "pydefect, finite-size charge corrections, 15 runs: 2 to 3 s each on 4 vCPUs, summing to 36 s.", "Its runs, timed or not, include those on the perfect crystal, and any on an element, but not those behind its hull of competing phases."]}}